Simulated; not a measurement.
{"formula": "AuSbSe", "space_group": "Pc", "property": "Mössbauer parameters", "of": {"nucleus": "121Sb"}, "method": {"name": "r²SCAN+rVV10", "program": "dft", "known_error": "In our tests its isomer shifts missed 16 measured ones by 0.5 mm/s on average, and its quadrupole couplings missed 83 measured ones of various elements, three of them Sb's, by 10% in the median."}, "notes": ["The parameters are for atoms at rest. Velocities are for the γ ray of 37.13 keV. The coupling is eQVzz, for the ground level's tabulated quadrupole moment Q of −543 mb (Stone, IAEA, INDC(NDS)-0833, 2021).", "The isomer shift is against InSb, from the density at the nucleus by a straight line that is fitted to the measured shifts of 16 sites. In our tests that line put InSb itself at +0.47 mm/s, and not at zero. How well it ranks similar crystals hasn't been tested.", "Spin–orbit coupling is left out, which can move the gradients at and beside Au and Sb. In our tests it moved some heavy elements' by next to nothing, and Bi's in Bi₂Se₃ by over half.", "The remaining notes are on the crystal's structure and ground state.", "Without spin–orbit coupling, a narrow gap in r²SCAN+rVV10 of a compound of Sb, Te, Hg or Tl can be too wide as well as too narrow."], "caution": "The crystal's structure or ground state is in some doubt; see the notes after the results.", "values": {"sites": {"Sb": {"isomer_shift_mm_per_s": -2.69, "quadrupole_coupling_mm_per_s": -11.24, "Vzz_1e21_V_per_m2": 25.6, "asymmetry": 0.69, "Vzz_axis": "at 15° to its shortest bond (to Se)"}}}, "structure": {"cell": {"a": 4.513, "b": 6.054, "c": 6.16, "beta": 112.04}, "sites": [["Au", "2a", 0, 0.2484, 0], ["Sb", "2a", 0.2379, 0.1441, 0.6781], ["Se", "2a", 0.8192, 0.3596, 0.3332]], "relaxed_in": "r²SCAN+rVV10", "starting_structure": "a calculated one from the Alexandria database"}, "ground_state": {"method": "r²SCAN+rVV10", "program": "dft", "energy_above_hull_meV_per_atom": 47, "magnetic_order": "none"}, "notes_on_the_results": {"notes": ["By Löwdin's projections, Sb's valence shell holds 1.84 s and 3.10 p electrons, of which the p orbital along the axis of Vzz holds 0.80 electrons, and the two across it 1.15 each on average. These counts move charge from anions to cations, so they compare only between sites with like neighbours, and to about 0.03 electron. In our tests such counts followed large changes of a gradient, but not always those of about 10%. In a few test crystals an s electron was worth about −19 mm/s of shift, and a p electron +1.", "The remaining notes are on the crystal's structure and ground state.", "Another structure of this formula, one built by analogy with a form of AuSbTe, in space group C2/c, lies 46 meV per atom below the crystal."]}, "run_times": {"this_property": ["r²SCAN+rVV10 single point with electric field gradients (6 atoms, 240 k-points): 18 s on 4 vCPUs (AMD EPYC).", "r²SCAN+rVV10 single point (6 atoms, 240 k-points): 34 s on 4 vCPUs (AMD EPYC).", "Together these used 3.5 vCPU-minutes."]}}